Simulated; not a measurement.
{"formula": "LiNpCl6", "space_group": "C2/m", "property": "relaxed structure and formation energy", "method": {"name": "r²SCAN+rVV10", "program": "dft", "known_error": "On compounds of Pa to Cm in our tests, with or without rVV10, it missed over 50 measured formation enthalpies by 0.07 to 0.08 eV per atom and 147 volumes by 2.2% on average."}, "notes": ["A learned potential took the relaxation's first steps, and DFT finished it. No distortion of lower symmetry was looked for, except any that an order of spins or orbitals brings, so the crystal may be unstable against one.", "The values with spin–orbit coupling rest on a further run, with no atom moved and the spins started along c. All the others leave it out. With Pa to Cm we haven't tested the coupling's effect on the formation energy against measurement, and it can differ much between functionals and between programs.", "The hull is built from a list of measured and predicted phases of these elements, in the same method. Most of those were relaxed by a learned potential and then loosely by DFT, which in a few left the potential's cell as it was.", "In our tests the cohesive energies of Th to Cm missed by up to 1 eV per atom.", "A label such as Cl1 counts that element's sites, in the structure's order.", "The formation energy is relative to bcc Li, α-Np and Cl₂ molecules.", "Our list of phases has no other structure of this formula, so none was compared.", "A partly filled 5f shell has several states in r²SCAN, and a calculation can end in one that is up to 0.1 eV per atom above the lowest, with another gap and another ranking of the magnetic orders.", "The moments on neptunium are the spins alone, without the orbital moment, which opposes the spin and is usually as large or larger. The real moments on neptunium, and their order, may be quite different, or they may vanish.", "Neptunium has no stable isotope, so this crystal is radioactive.", "Its gap is called direct or indirect in the zone of the magnetic cell, which is twice as large as the crystal's primitive cell and folds its bands. r²SCAN puts the filled 5f levels of neptunium too high and the empty ones too low, so the real gap may be much wider than r²SCAN's, as it was by 1.5 to 2 eV in our tests of three dioxides.", "With spin–orbit coupling a gap in r²SCAN+rVV10 is usually too narrow, so it needn't be nearer the real one than the gap without.", "r²SCAN+rVV10 can choose the wrong magnetic order, or give one to a crystal that really has none."], "structure": {"cell": {"a": 6.37, "b": 10.867, "c": 6.299, "beta": 109.03}, "sites": [["Li", "2a", 0, 0, 0], ["Np", "2d", 0, 0.5, 0.5], ["Cl", "4i", 0.2554, 0, 0.7403], ["Cl", "8j", 0.2509, 0.3412, 0.752]], "relaxed_in": "r²SCAN+rVV10", "before_relaxation": {"source": "a calculated one from the Alexandria database", "space_group": "C2/m", "cell": {"a": 6.526, "b": 12.689, "c": 6.525, "beta": 110.5}, "sites": [["Li", "2a", 0, 0, 0], ["Np", "2d", 0, 0.5, 0.5], ["Cl", "4i", 0.2667, 0, 0.7337], ["Cl", "8j", 0.2491, 0.3631, 0.749]]}}, "values": {"formation_energy_eV_per_atom": -1.913, "energy_above_hull_meV_per_atom": 22, "cohesive_energy_eV_per_atom": 3.71, "band_gap_eV": 1.0, "gap_is_direct": false, "least_direct_gap_eV": 1.03, "density_g_per_cm3": 3.68, "volume_Å3_per_atom": 25.77, "magnetic_order": "antiferromagnetic", "kind_of_order_is_decided_in_this_method": true, "net_moment_μB_per_formula_unit": 0.0, "formation_energy_with_spin_orbit_eV_per_atom": -1.927, "band_gap_with_spin_orbit_eV": 0.86, "dimensions_of_bonding": 2, "is_polar": false, "nearest_neighbours_Å": {"Np–Cl": 2.5, "Li–Cl": 2.51}, "neighbours": {"Li": "6 Cl (4 at 2.51 and 2 at 2.66 Å) [LiCl₆ octahedron, angles 87 to 93°]", "Np": "6 Cl (2 at 2.50 and 4 at 2.53 Å) [NpCl₆ octahedron, angles 86 to 94°]", "Cl1": "1 Np at 2.50 Å and 1 Li at 2.66 Å", "Cl2": "1 Li at 2.51 Å and 1 Np at 2.53 Å"}, "shortest_distances_of_other_pairs_Å": {"Li–Np": 3.68}, "lowest_mixture_of_other_formulas": [{"formula": "Li2NpCl6", "space_group": "P-31m", "share_of_atoms": 0.562, "formation_energy_eV_per_atom": -2.167, "structure_is_by_analogy": true}, {"formula": "NpCl6", "space_group": "P-3m1", "share_of_atoms": 0.438, "formation_energy_eV_per_atom": -1.637, "structure_is_by_analogy": true}], "energy_above_that_mixture_meV_per_atom": 22}, "notes_on_the_results": {"notes": ["Through its 6 Cl, Li shares edges with 2 Np, and corners with 2 Np. Through its 6 Cl, Np shares edges with 2 Li, and corners with 2 Li.", "The strongest bonds, judged by their lengths, form layers, and the shortest contact between those is Cl–Cl at 3.70 Å."]}, "run_times": {"relaxation_and_ground_state": ["The learned potential PET-OMat, first guess at the structure, which DFT may not use (8 atoms): 11 s on 4 vCPUs (AMD EPYC).", "r²SCAN+rVV10 single point, 5 runs (8 atoms): from 35 s (4×4×4 k-mesh, light settings) to 3.8 min (80 k-points, spin-polarised, light settings) on 4 vCPUs (Intel Xeon), summing to 9.5 min.", "r²SCAN+rVV10 single point, 11 runs (spin-polarised): from 16 s (16 atoms, 32 k-points, light settings) to 64 s (16 atoms, 48 k-points, light settings) on 16 vCPUs (Intel Xeon), summing to 5.3 min.", "r²SCAN+rVV10 relaxation, 6 runs (spin-polarised): from 49 s (8 atoms, 96 k-points, 2 steps) to 2.6 min (16 atoms, 24 k-points, 8 steps) on 16 vCPUs (Intel Xeon), summing to 9.9 min.", "r²SCAN+rVV10 single point with band energies, 4 runs (16 atoms, spin-polarised): from 1.7 min (24 k-points, bands at 13 k-points) to 3.6 min (108 k-points, bands at 60 k-points) on 16 vCPUs (Intel Xeon), summing to 9.7 min.", "r²SCAN+rVV10+SOC single point with band energies, 2 runs (16 atoms, 24 k-points): 4.7 min (bands at 13 k-points) and 18 min (with a search for the band edges over many further k-points) on 16 vCPUs (Intel Xeon).", "Together these used 13 vCPU-hours."]}}